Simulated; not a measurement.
{"formula": "ZnO", "space_group": "P6_3mc", "property": "the optical frequencies, with the atoms that move in each", "method": {"name": "lattice dynamics at Γ, starting from the crystal as relaxed in vdW-DF2", "program": "VASP 6.6.1", "run_in": "vdW-DF2", "as_run": ["VASP calculated the vibrations at Γ from displacements in vdW-DF2, for the relaxed crystal."], "in_general": "The harmonic frequencies at the zone centre of the primitive cell are calculated in the ground state's own method and magnetic order, for a metal or an insulator. They leave out the longitudinal shift, anharmonicity and the rest of the zone, so they can't show that a crystal is stable. Against 15 or more crystals' measurements, r²SCAN's and HSE06's highest frequency was typically 2 or 3% off, more if soft. Our DFT code gives the force constants, or VASP the forces on displaced atoms, from which our own scripts take them. The scripts impose the crystal's symmetry and the acoustic sum rule, and find the modes."}, "notes": ["VASP calculated the vibrations at Γ from displacements in vdW-DF2, for the relaxed crystal."], "values": {"lowest_optical_vibration_at_Γ_in_cm⁻¹": 93, "highest_vibration_at_Γ_without_the_longitudinal_shift_in_cm⁻¹": 490}, "structure": {"cell": {"a": 3.336, "c": 5.405}, "sites": [["Zn", "2b", "1/3", "2/3", 0], ["O", "2b", "1/3", "2/3", 0.378]], "relaxed_in": "vdW-DF2", "starting_structure": "a measured one from the Crystallography Open Database"}, "notes_on_the_results": {"notes": ["Optical vibrations at Γ in cm⁻¹, each with the element that has the largest share of its kinetic energy: 93 (×2, 87% Zn), 245 (99% Zn), 328 (80% O), 346 (×2, 80% O), 374 (×2, 87% O), 490 (99% O). In a polar crystal these are the transverse frequencies.", "Each element's frequency in cm⁻¹, if one of its atoms moved in every primitive cell, all in step, with the other atoms held, as a root mean square over sites and directions: Zn 173 and O 357. That leaves out the forces between an atom and its own copies, the nearest 3.3 Å away, so an atom that moved alone could be far faster. The root mean square of all the frequencies at Γ, with the three acoustic ones as zero, is 280 cm⁻¹."]}, "run_times": {"this_calculation": ["VASP, vdW-DF2 forces in one displaced cell for Γ phonons, 4 runs (4 atoms, 847 k-points): 48 to 60 s each on 16 vCPUs (AMD EPYC), summing to 3.6 min."]}}